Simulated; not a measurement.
{"material": "Si₀.₆₈₇₅Ge₀.₃₁₂₅/Si₀.₈₁₂₅Ge₀.₁₈₇₅ on Si₀.₇₅Ge₀.₂₅(001)", "family": "junctions of silicon, germanium and tin", "design": {"substrate": "Si0.75Ge0.25", "face": "001", "first": "Si0.6875Ge0.3125", "second": "Si0.8125Ge0.1875"}, "junction": "Si₀.₆₈₇₅Ge₀.₃₁₂₅/Si₀.₈₁₂₅Ge₀.₁₈₇₅ on Si₀.₇₅Ge₀.₂₅(001)", "substrate": "Si0.75Ge0.25", "face": "001", "method": "VASP. Each layer is strained to the substrate's lattice and relaxed in r²SCAN+rVV10. Its band edges are HSE06's, plus the shift that spin–orbit coupling gives the valence edge in r²SCAN. A superlattice of the two, relaxed in r²SCAN, lines them up. An alloy's conduction edge is the centre of its lowest unfolded valley. Its valence edge comes from the centre of its cell's three top levels, split again by the standard three-band formula, with its parents' calculated splitting under this strain and the cell's own strength of spin–orbit coupling.", "check_against_measurements": {"summary": "Against 19 measured junctions on (001), the barrier for holes missed by 0.10 eV on average, which passed narrowly. Most were measured by only one laboratory each, 17 have pure silicon as one side, and only three differ in tin, by up to 10%. The four barriers for electrons all join silicon to alloys with at most 35% germanium, so those in germanium-rich or tin alloys are unchecked, as are junctions of germanium with its tin alloys, the (110) face and the gaps.", "properties": {"barrier for holes": {"bar": "met", "least_change_taken_as_resolved": "0.2 eV"}, "barrier for electrons": {"bar": "missed, with only four measured junctions against the six needed, though those were 0.05 eV off on average", "least_change_taken_as_resolved": "0.2 eV"}}}, "limits": "The atoms are at rest and the interfaces abrupt. Each layer is taken as coherent and uniform, whether or not it could be grown so. This method's gaps are mostly too small, by up to about 0.3 eV in cubic III–V compounds, 0.5 in cubic II–VI ones and 0.9 in ZnO, so it can close a narrow gap that is really open. Against the centre of the top levels in cells of 256 atoms, in r²SCAN without spin–orbit coupling, an alloy's valence edge was mostly within 0.04 eV, but up to 0.12 too low in alloys of very unlike anions, whose highest, partly localised level lay up to 0.18 above it. The small cell also mixes the valleys, so the conduction edge can lie 0.3 eV above the cell's lowest level, and is then uncertain by about 0.1.", "definition": "A barrier is the step in energy that a carrier meets in passing from the first layer into the second, as the mean of the superlattice's two interfaces. For electrons it is the second layer's conduction edge less the first's, and for holes the first layer's valence edge less the second's.", "barriers_eV": {"HSE06": {"electrons": -0.108, "holes": 0.087}, "HSE06 with spin–orbit coupling": {"electrons": -0.108, "holes": 0.106}}, "alignment_as_calculated": "of type II, with electrons in the second layer and holes in the first, whose edges lie 0.90 eV apart, though its smaller barrier is near enough to zero for the method's error to change the type", "first_layer": {"material": "Si0.6875Ge0.3125", "cell": "one special quasirandom structure of 32 atoms", "unstrained_a_by_Vegards_law_A": 5.5, "mean_strain_in_plane_percent": -0.25, "strain_along_growth_axis_percent": -0.05, "mean_tensile_stress_in_plane_GPa": -0.2, "mean_bond_lengths_A": {"Ge–Ge": 2.427, "Si–Ge": 2.391, "Si–Si": 2.355}, "band_gap_eV": {"HSE06": 1.054, "HSE06 with spin–orbit coupling": 1.009}, "HSE06_valleys_above_conduction_edge_eV": {"Δ": [0.01, 0.01, 0.0], "X": [0.11, 0.1, 0.1], "L": [0.69, 0.71, 0.71, 0.7], "Γ": [2.05]}, "splitting_of_top_two_valence_bands_from_its_parents_under_this_strain_eV": 0.022, "small_cells_own_highest_level_above_the_valence_edge_eV": -0.0, "structure_before_relaxing": {"cell_A": [[7.758, 0.0, 0.0], [0.0, 7.758, 0.0], [0.0, 0.0, 11.026]], "symbols": ["Si", "Si", "Ge", "Si", "Ge", "Si", "Si", "Si", "Si", "Si", "Si", "Si", "Si", "Ge", "Si", "Si", "Ge", "Si", "Ge", "Si", "Si", "Si", "Si", "Si", "Si", "Ge", "Ge", "Ge", "Ge", "Ge", "Si", "Si"], "positions_A": [[0.0, 0.0, 0.689], [1.94, 0.0, 2.067], [1.94, 1.94, 3.446], [0.0, 1.94, 4.824], [0.0, 0.0, 6.202], [1.94, 0.0, 7.581], [1.94, 1.94, 8.959], [0.0, 1.94, 10.337], [0.0, 3.879, 0.689], [1.94, 3.879, 2.067], [1.94, 5.819, 3.446], [0.0, 5.819, 4.824], [0.0, 3.879, 6.202], [1.94, 3.879, 7.581], [1.94, 5.819, 8.959], [0.0, 5.819, 10.337], [3.879, 0.0, 0.689], [5.819, 0.0, 2.067], [5.819, 1.94, 3.446], [3.879, 1.94, 4.824], [3.879, 0.0, 6.202], [5.819, 0.0, 7.581], [5.819, 1.94, 8.959], [3.879, 1.94, 10.337], [3.879, 3.879, 0.689], [5.819, 3.879, 2.067], [5.819, 5.819, 3.446], [3.879, 5.819, 4.824], [3.879, 3.879, 6.202], [5.819, 3.879, 7.581], [5.819, 5.819, 8.959], [3.879, 5.819, 10.337]]}, "structure_after_relaxing": {"cell_A": [[7.758, 0.0, 0.0], [0.0, 7.758, 0.0], [0.0, 0.0, 10.995]], "symbols": ["Si", "Si", "Ge", "Si", "Ge", "Si", "Si", "Si", "Si", "Si", "Si", "Si", "Si", "Ge", "Si", "Si", "Ge", "Si", "Ge", "Si", "Si", "Si", "Si", "Si", "Si", "Ge", "Ge", "Ge", "Ge", "Ge", "Si", "Si"], "positions_A": [[0.004, 0.001, 0.677], [1.908, -0.02, 2.052], [1.936, 1.939, 3.425], [0.005, 1.955, 4.83], [0.007, -0.003, 6.208], [1.96, 0.004, 7.595], [1.933, 1.915, 8.959], [0.007, 1.926, 10.313], [0.027, 3.879, 0.646], [1.938, 3.899, 2.03], [1.911, 5.819, 3.403], [0.029, 5.802, 4.81], [0.005, 3.882, 6.16], [1.907, 3.876, 7.59], [1.937, 5.844, 8.953], [0.003, 5.833, 10.308], [3.875, -0.004, 0.684], [5.85, 0.004, 2.032], [5.823, 1.913, 3.449], [3.874, 1.904, 4.825], [3.872, 0.021, 6.228], [5.799, 0.001, 7.591], [5.825, 1.92, 8.964], [3.872, 1.956, 10.294], [3.85, 3.883, 0.65], [5.818, 3.874, 2.008], [5.849, 5.843, 3.424], [3.85, 5.857, 4.803], [3.876, 3.858, 6.178], [5.853, 3.88, 7.584], [5.822, 5.84, 8.958], [3.876, 5.802, 10.288]]}}, "second_layer": {"material": "Si0.8125Ge0.1875", "cell": "one special quasirandom structure of 32 atoms", "unstrained_a_by_Vegards_law_A": 5.473, "mean_strain_in_plane_percent": 0.24, "strain_along_growth_axis_percent": -0.35, "mean_tensile_stress_in_plane_GPa": 0.6, "mean_bond_lengths_A": {"Ge–Ge": 2.434, "Si–Ge": 2.391, "Si–Si": 2.359}, "band_gap_eV": {"HSE06": 1.032, "HSE06 with spin–orbit coupling": 1.007}, "HSE06_valleys_above_conduction_edge_eV": {"Δ": [0.07, 0.07, 0.0], "X": [0.16, 0.16, 0.12], "L": [0.88, 0.87, 0.87, 0.88], "Γ": [2.14]}, "splitting_of_top_two_valence_bands_from_its_parents_under_this_strain_eV": 0.022, "small_cells_own_highest_level_above_the_valence_edge_eV": 0.002, "structure_before_relaxing": {"cell_A": [[7.758, 0.0, 0.0], [0.0, 7.758, 0.0], [0.0, 0.0, 10.922]], "symbols": ["Si", "Si", "Si", "Si", "Si", "Si", "Ge", "Si", "Si", "Ge", "Si", "Si", "Si", "Si", "Si", "Si", "Si", "Ge", "Ge", "Si", "Si", "Si", "Si", "Ge", "Si", "Si", "Si", "Si", "Si", "Si", "Si", "Ge"], "positions_A": [[0.0, 0.0, 0.683], [1.94, 0.0, 2.048], [1.94, 1.94, 3.413], [0.0, 1.94, 4.778], [0.0, 0.0, 6.143], [1.94, 0.0, 7.509], [1.94, 1.94, 8.874], [0.0, 1.94, 10.239], [0.0, 3.879, 0.683], [1.94, 3.879, 2.048], [1.94, 5.819, 3.413], [0.0, 5.819, 4.778], [0.0, 3.879, 6.143], [1.94, 3.879, 7.509], [1.94, 5.819, 8.874], [0.0, 5.819, 10.239], [3.879, 0.0, 0.683], [5.819, 0.0, 2.048], [5.819, 1.94, 3.413], [3.879, 1.94, 4.778], [3.879, 0.0, 6.143], [5.819, 0.0, 7.509], [5.819, 1.94, 8.874], [3.879, 1.94, 10.239], [3.879, 3.879, 0.683], [5.819, 3.879, 2.048], [5.819, 5.819, 3.413], [3.879, 5.819, 4.778], [3.879, 3.879, 6.143], [5.819, 3.879, 7.509], [5.819, 5.819, 8.874], [3.879, 5.819, 10.239]]}, "structure_after_relaxing": {"cell_A": [[7.758, 0.0, 0.0], [0.0, 7.758, 0.0], [0.0, 0.0, 10.908]], "symbols": ["Si", "Si", "Si", "Si", "Si", "Si", "Ge", "Si", "Si", "Ge", "Si", "Si", "Si", "Si", "Si", "Si", "Si", "Ge", "Ge", "Si", "Si", "Si", "Si", "Ge", "Si", "Si", "Si", "Si", "Si", "Si", "Si", "Ge"], "positions_A": [[0.023, -0.006, 0.662], [1.932, -0.001, 2.056], [1.936, 1.916, 3.433], [0.024, 1.939, 4.801], [-0.003, -0.007, 6.13], [1.933, -0.028, 7.475], [1.914, 1.944, 8.838], [-0.024, 1.94, 10.235], [-0.023, 3.887, 0.662], [1.933, 3.879, 2.056], [1.936, 5.842, 3.432], [-0.003, 5.818, 4.776], [0.005, 3.885, 6.13], [1.933, 3.907, 7.475], [1.915, 5.815, 8.837], [0.003, 5.819, 10.209], [3.855, -0.007, 0.701], [5.825, -0.029, 2.039], [5.821, 1.964, 3.434], [3.855, 1.939, 4.803], [3.883, -0.008, 6.141], [5.827, -0.0, 7.49], [5.843, 1.936, 8.84], [3.905, 1.94, 10.239], [3.902, 3.888, 0.702], [5.825, 3.908, 2.041], [5.822, 5.796, 3.432], [3.882, 5.818, 4.777], [3.875, 3.886, 6.141], [5.827, 3.879, 7.49], [5.843, 5.823, 8.838], [3.875, 5.819, 10.209]]}}, "superlattice_before_relaxing": {"cell_A": [[7.758, 0.0, 0.0], [0.0, 7.758, 0.0], [0.0, 0.0, 32.854]], "symbols": ["Si", "Si", "Ge", "Si", "Ge", "Si", "Si", "Si", "Si", "Si", "Si", "Si", "Si", "Ge", "Si", "Si", "Ge", "Si", "Ge", "Si", "Si", "Si", "Si", "Si", "Si", "Ge", "Ge", "Ge", "Ge", "Ge", "Si", "Si", "Si", "Si", "Ge", "Si", "Si", "Si", "Si", "Si", "Ge", "Si", "Ge", "Si", "Si", "Ge", "Ge", "Ge", "Si", "Si", "Si", "Si", "Si", "Si", "Ge", "Si", "Si", "Ge", "Si", "Si", "Si", "Si", "Si", "Si", "Si", "Ge", "Ge", "Si", "Si", "Si", "Si", "Ge", "Si", "Si", "Si", "Si", "Si", "Si", "Si", "Ge", "Si", "Si", "Si", "Si", "Si", "Ge", "Si", "Si", "Si", "Ge", "Ge", "Si", "Si", "Si", "Si", "Si"], "positions_A": [[0.004, 0.001, 0.677], [1.908, 7.738, 2.052], [1.936, 1.939, 3.425], [0.005, 1.955, 4.83], [0.007, 7.755, 6.208], [1.96, 0.004, 7.595], [1.933, 1.915, 8.959], [0.007, 1.926, 10.313], [0.027, 3.879, 0.646], [1.938, 3.899, 2.03], [1.911, 5.819, 3.403], [0.029, 5.802, 4.81], [0.005, 3.882, 6.16], [1.907, 3.876, 7.59], [1.937, 5.844, 8.953], [0.003, 5.833, 10.308], [3.875, 7.754, 0.684], [5.85, 0.004, 2.032], [5.823, 1.913, 3.449], [3.874, 1.904, 4.825], [3.872, 0.021, 6.228], [5.799, 0.001, 7.591], [5.825, 1.92, 8.964], [3.872, 1.956, 10.294], [3.85, 3.883, 0.65], [5.818, 3.874, 2.008], [5.849, 5.843, 3.424], [3.85, 5.857, 4.803], [3.876, 3.858, 6.178], [5.853, 3.88, 7.584], [5.822, 5.84, 8.958], [3.876, 5.802, 10.288], [0.004, 0.001, 11.672], [1.908, 7.738, 13.047], [1.936, 1.939, 14.42], [0.005, 1.955, 15.825], [0.027, 3.879, 11.641], [1.938, 3.899, 13.025], [1.911, 5.819, 14.398], [0.029, 5.802, 15.805], [3.875, 7.754, 11.679], [5.85, 0.004, 13.027], [5.823, 1.913, 14.444], [3.874, 1.904, 15.82], [3.85, 3.883, 11.645], [5.818, 3.874, 13.003], [5.849, 5.843, 14.419], [3.85, 5.857, 15.798], [0.023, 7.752, 17.154], [1.932, 7.758, 18.548], [1.936, 1.916, 19.926], [0.024, 1.939, 21.293], [7.755, 7.751, 22.623], [1.933, 7.731, 23.967], [1.914, 1.944, 25.33], [7.734, 1.94, 26.728], [7.735, 3.887, 17.154], [1.933, 3.879, 18.549], [1.936, 5.842, 19.924], [7.756, 5.818, 21.268], [0.005, 3.885, 22.622], [1.933, 3.907, 23.967], [1.915, 5.815, 25.33], [0.003, 5.819, 26.702], [3.855, 7.751, 17.194], [5.825, 7.729, 18.532], [5.821, 1.964, 19.926], [3.855, 1.939, 21.295], [3.883, 7.751, 22.634], [5.827, 7.758, 23.982], [5.843, 1.936, 25.332], [3.905, 1.94, 26.731], [3.902, 3.888, 17.194], [5.825, 3.908, 18.533], [5.822, 5.796, 19.925], [3.882, 5.818, 21.269], [3.875, 3.886, 22.633], [5.827, 3.879, 23.982], [5.843, 5.823, 25.33], [3.875, 5.819, 26.702], [0.023, 7.752, 28.062], [1.932, 7.758, 29.456], [1.936, 1.916, 30.834], [0.024, 1.939, 32.201], [7.735, 3.887, 28.062], [1.933, 3.879, 29.456], [1.936, 5.842, 30.832], [7.756, 5.818, 32.176], [3.855, 7.751, 28.101], [5.825, 7.729, 29.439], [5.821, 1.964, 30.834], [3.855, 1.939, 32.203], [3.902, 3.888, 28.102], [5.825, 3.908, 29.441], [5.822, 5.796, 30.833], [3.882, 5.818, 32.177]]}, "superlattice_after_relaxing": {"cell_A": [[7.758, 0.0, 0.0], [0.0, 7.758, 0.0], [0.0, 0.0, 32.854]], "symbols": ["Si", "Si", "Ge", "Si", "Ge", "Si", "Si", "Si", "Si", "Si", "Si", "Si", "Si", "Ge", "Si", "Si", "Ge", "Si", "Ge", "Si", "Si", "Si", "Si", "Si", "Si", "Ge", "Ge", "Ge", "Ge", "Ge", "Si", "Si", "Si", "Si", "Ge", "Si", "Si", "Si", "Si", "Si", "Ge", "Si", "Ge", "Si", "Si", "Ge", "Ge", "Ge", "Si", "Si", "Si", "Si", "Si", "Si", "Ge", "Si", "Si", "Ge", "Si", "Si", "Si", "Si", "Si", "Si", "Si", "Ge", "Ge", "Si", "Si", "Si", "Si", "Ge", "Si", "Si", "Si", "Si", "Si", "Si", "Si", "Ge", "Si", "Si", "Si", "Si", "Si", "Ge", "Si", "Si", "Si", "Ge", "Ge", "Si", "Si", "Si", "Si", "Si"], "positions_A": [[0.005, -0.002, 0.678], [1.905, 7.733, 2.061], [1.936, 1.935, 3.436], [0.004, 1.954, 4.838], [0.006, 7.756, 6.217], [1.959, 0.004, 7.603], [1.933, 1.914, 8.966], [0.007, 1.924, 10.318], [0.039, 3.88, 0.672], [1.94, 3.903, 2.057], [1.91, 5.822, 3.421], [0.026, 5.803, 4.82], [0.004, 3.882, 6.167], [1.906, 3.876, 7.598], [1.936, 5.845, 8.96], [0.003, 5.836, 10.313], [3.874, 7.749, 0.69], [5.852, 0.004, 2.038], [5.822, 1.912, 3.457], [3.874, 1.902, 4.835], [3.873, 0.022, 6.239], [5.799, 0.001, 7.6], [5.825, 1.918, 8.97], [3.872, 1.956, 10.298], [3.837, 3.886, 0.664], [5.815, 3.873, 2.015], [5.849, 5.843, 3.431], [3.851, 5.859, 4.815], [3.876, 3.857, 6.187], [5.853, 3.88, 7.592], [5.822, 5.842, 8.964], [3.875, 5.803, 10.293], [0.005, 0.001, 11.682], [1.91, 7.741, 13.059], [1.937, 1.951, 14.426], [0.008, 1.944, 15.838], [0.025, 3.879, 11.639], [1.935, 3.897, 13.016], [1.91, 5.807, 14.393], [0.037, 5.815, 15.81], [3.875, 7.755, 11.684], [5.848, 0.005, 13.034], [5.823, 1.915, 14.453], [3.873, 1.938, 15.831], [3.852, 3.882, 11.648], [5.821, 3.874, 13.007], [5.85, 5.843, 14.425], [3.842, 5.825, 15.8], [0.041, 7.753, 17.161], [1.937, 7.762, 18.562], [1.939, 1.917, 19.935], [0.023, 1.939, 21.292], [7.754, 7.749, 22.617], [1.933, 7.73, 23.959], [1.914, 1.943, 25.322], [7.732, 1.939, 26.717], [7.747, 3.887, 17.166], [1.942, 3.876, 18.557], [1.941, 5.841, 19.927], [7.753, 5.819, 21.259], [0.002, 3.887, 22.616], [1.932, 3.908, 23.959], [1.915, 5.815, 25.322], [0.001, 5.82, 26.691], [3.84, 7.777, 17.181], [5.823, 7.733, 18.515], [5.821, 1.965, 19.921], [3.858, 1.939, 21.297], [3.885, 7.75, 22.63], [5.827, 7.757, 23.976], [5.844, 1.936, 25.322], [3.907, 1.939, 26.723], [3.894, 3.866, 17.174], [5.819, 3.904, 18.519], [5.818, 5.796, 19.912], [3.885, 5.818, 21.267], [3.878, 3.887, 22.63], [5.827, 3.88, 23.976], [5.843, 5.822, 25.321], [3.877, 5.819, 26.694], [0.019, 7.751, 28.05], [1.929, 7.756, 29.437], [1.931, 1.914, 30.807], [0.035, 1.939, 32.193], [7.733, 3.887, 28.046], [1.928, 3.879, 29.438], [1.929, 5.842, 30.809], [7.766, 5.817, 32.177], [3.857, 7.75, 28.094], [5.827, 7.727, 29.437], [5.826, 1.969, 30.829], [3.842, 1.957, 32.172], [3.904, 3.888, 28.094], [5.83, 3.908, 29.431], [5.828, 5.79, 30.831], [3.87, 5.799, 32.147]]}, "run_times": ["r²SCAN+rVV10 relaxation of a strained layer in VASP, 2 runs (32 atoms): 953 to 1,144 s each on 16 vCPUs (AMD EPYC).", "r²SCAN and HSE06 levels of a strained layer in VASP, 2 runs (32 atoms): 538 to 1,351 s each on 16 vCPUs (AMD EPYC).", "r²SCAN levels of a strained layer, without and with spin–orbit coupling, in VASP, 2 runs (32 atoms): 426 to 478 s each on 16 vCPUs (AMD EPYC).", "r²SCAN relaxation of the superlattice in VASP (96 atoms): 344 s on 60 vCPUs (AMD EPYC)."]}